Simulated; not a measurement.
{"formula": "LiFePO4", "space_group": "Pnma", "property": "effective masses", "method": {"name": "r²SCAN+U without spin–orbit coupling or phonons, as the bare bands' conductivity masses, averaged over each edge's carriers at 300 K", "program": "The DFT code and BoltzTraP2 26.3.1"}, "notes": ["A carrier's mass is the harmonic mean over directions.", "The distance to the next band is the least at one k-point, among the states within 0.1 eV of the edge.", "The moments are held in their order, which a real crystal may have lost at 300 K. Another order, even of nearly the same energy, can halve or double a heavy mass.", "Values are capped at 50 mₑ. A heavier mass is only rough, and the interpolation's noise can make it far too light.", "These masses can depend strongly on the U, and with the same U two codes differed by a quarter in one of our tests. Real carriers in such a crystal may hop as small polarons, which are left out.", "Coordinates of k are in the reciprocal axes of the conventional cell.", "The remaining notes are on the crystal's structure and ground state.", "In our tests on oxides, the gap in r²SCAN with a U missed measured ones by 0.5 eV on average, and was about as often too wide as too narrow.", "r²SCAN+U can choose the wrong magnetic order, or give one to a crystal that really has none."], "caution": "Some of these results are doubtful; see the notes after them.", "structure": {"cell": {"a": 10.318, "b": 6.01, "c": 4.688}, "sites": [["Li", "4a", 0, 0, 0], ["Fe", "4c", 0.2186, 0.25, 0.4717], ["P", "4c", 0.4063, 0.25, 0.9169], ["O", "4c", 0.044, 0.25, 0.7102], ["O", "4c", 0.4051, 0.25, 0.2419], ["O", "8d", 0.1651, 0.5462, 0.2844]], "relaxed_in": "r²SCAN+U (U = 2.5 eV on Fe)", "starting_structure": "a measured one from the Crystallography Open Database"}, "values": {"electron_mass_mₑ": 5.6, "electron_masses_by_direction_mₑ": {"along b": 3.8, "along a": 5.7, "along c": 11}, "electron_density_of_states_mass_mₑ": 3.9, "effective_density_of_conduction_states_at_300_K_per_cm3": 1.9e+20, "conduction_bottom_at": "Γ", "distance_to_the_next_conduction_band_of_its_spin_eV": 0.0, "hole_mass_mₑ": 48, "hole_masses_by_direction_mₑ": {"along a": 25, "along c": "over 50", "along b": "over 50"}, "hole_density_of_states_mass_mₑ": 26, "effective_density_of_valence_states_at_300_K_per_cm3": 3.4e+21, "valence_top_at": "zone-boundary point k = (0, 0.5, 0.5)", "distance_to_the_next_valence_band_of_its_spin_eV": 0.0}, "ground_state": {"method": "r²SCAN+U", "program": "dft", "energy_above_hull_meV_per_atom": 0, "magnetic_order": "antiferromagnetic"}, "notes_on_the_results": {"notes": ["Holes, whose edge lies at the zone-boundary point k = (0, 0.5, 0.5): 24.6 mₑ along a, 60 along c and 190 along b, with a harmonic mean of 47.9. Their density-of-states mass, with all bands and valleys, is 26.3 mₑ. At the edge's own wavevector, the next band of its spin lies 0.04 eV lower. Among the states within 0.1 eV of the edge, that vertical distance falls to zero."], "on_the_method": {"known_error": "We have no test on magnets or on bands as narrow as its electrons' and holes', whose masses depend strongly on the functional and the U, and whose real carriers often hop as small polarons."}}, "run_times": {"this_property": ["r²SCAN+U single point with band energies, 5 runs (28 atoms, 120 k-points, spin-polarised): from 34 s (bands at 4 k-points) to 2.3 min (bands at 320 k-points) on 16 vCPUs (AMD EPYC), summing to 7.2 min.", "BoltzTraP2, band interpolation and Boltzmann transport (28 atoms, 12 bands, 149 irreducible k-points): 7 s on 4 vCPUs (AMD EPYC).", "Together these used 1.9 vCPU-hours."]}}